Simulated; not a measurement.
{"formula": "Fr2YAgCl6", "space_group": "Fm-3m", "property": "electric field gradients and quadrupole couplings", "method": {"name": "r²SCAN+rVV10", "program": "dft", "known_error": "In our tests on 74 crystals, 83 quadrupole couplings of various elements lay typically 10% from the measured ones, and within 25% four times in five, though small ones can be far off."}, "notes": ["The gradients are for atoms at rest. Vzz is the tensor's principal value of largest size. A coupling is the size of eQVzz/h, for the isotope's tabulated quadrupole moment Q (Stone, IAEA, INDC(NDS)-0833, 2021).", "The values leave out spin–orbit coupling.", "The remaining notes are on the crystal's structure and ground state.", "Nearly all the compounds of Fr from which the hull is built are copies of like elements' compounds, so a missing competing phase is likelier than usual.", "r²SCAN+rVV10 puts Cu's and Ag's filled d levels too high, so such a compound's gap is typically 1 to 2 eV too narrow, and can close."], "structure": {"cell": {"a": 10.674}, "sites": [["Fr", "8c", 0.25, 0.25, 0.25], ["Ag", "4a", 0, 0, 0], ["Y", "4b", 0.5, 0.5, 0.5], ["Cl", "24e", 0.2542, 0, 0]], "relaxed_in": "r²SCAN+rVV10", "starting_structure": "a guess, made by putting other elements into another crystal's structure, with its cell estimated from like compounds, by learned potentials and a fit to DFT's volumes"}, "values": {"sites": {"Fr": {"Vzz_1e21_V_per_m2": 0.0}, "Ag": {"Vzz_1e21_V_per_m2": 0.0}, "Y": {"Vzz_1e21_V_per_m2": 0.0}, "Cl": {"Vzz_1e21_V_per_m2": 5.88, "asymmetry": 0.0, "Vzz_axis": "along ⟨100⟩ (along its bonds to Ag and Y)", "isotope": "35Cl", "quadrupole_coupling_size_MHz": 11.6, "highest_NQR_line_MHz": 5.81}}}, "ground_state": {"method": "r²SCAN+rVV10", "program": "dft", "energy_above_hull_meV_per_atom": 0, "magnetic_order": "none"}, "notes_on_the_results": {"notes": ["Among the atoms of Cl, Vzz lies along 3 different directions.", "By Löwdin's projections, Cl's p orbital along the axis of Vzz holds 1.79 electrons, and the two across it 1.90 each on average. These counts move charge from anions to cations, so they compare only between sites with like neighbours, and to about 0.03 electron. In our tests an imbalance of under 0.2 electron followed the gradient poorly."]}, "run_times": {"this_property": ["r²SCAN+rVV10 single point with electric field gradients (10 atoms, 5×5×5 k-mesh): 14 s on 4 vCPUs (Intel Xeon).", "r²SCAN+rVV10 single point (10 atoms, 5×5×5 k-mesh): 28 s on 4 vCPUs (Intel Xeon).", "Together these used 2.8 vCPU-minutes."]}}